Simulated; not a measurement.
{"formula": "AgGa2Br8", "space_group": "C2/m", "property": "band gap", "method": {"name": "HSE06, without phonons or spin–orbit coupling", "program": "dft", "known_error": "We have no test on such magnets, and in our tests on 44 magnetic insulators of 3d metals HSE06 missed the measured gap by 0.7 eV on average."}, "notes": ["Whether the gap is direct is judged in the zone of the magnetic cell, which is twice as large as the crystal's primitive cell and folds its bands.", "The remaining notes are on the crystal's structure and ground state.", "r²SCAN+rVV10 can choose the wrong magnetic order, or give one to a crystal that really has none."], "values": {"band_gap_eV": 1.19, "gap_type": "indirect, but nearly direct", "least_direct_gap_eV": 1.2, "sizes_of_the_largest_moments_within_atomic_spheres_μB": {"Ag": 0.31, "Br": 0.12}}, "structure": {"cell": {"a": 12.192, "b": 9.026, "c": 6.455, "beta": 87.25}, "sites": [["Ag", "2a", 0, 0, 0], ["Ga", "4i", 0.2109, 0, 0.345], ["Br", "4i", 0.2019, 0, 0.704], ["Br", "4i", 0.3885, 0, 0.2164], ["Br", "8j", 0.1036, 0.1987, 0.216]], "relaxed_in": "r²SCAN+rVV10", "starting_structure": "a calculated one from the Alexandria database"}, "ground_state": {"method": "r²SCAN+rVV10", "program": "dft", "energy_above_hull_meV_per_atom": 4, "band_gap_eV": 0.48, "magnetic_order": "antiferromagnetic"}, "run_times": {"this_property": ["HSE06 single point with band energies (22 atoms, 16 k-points, bands at 3 k-points, spin-polarised): 86 s on 32 vCPUs (Intel Xeon)."]}}